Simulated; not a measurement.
{"defect": "a vacancy of O", "passivant": "2 F", "place": "6.7 Å into the amorphous InGaZn₄O₇ from interface 1, amorphous InGaZn₄O₇ under amorphous HfO₂", "stack": "amorphous HfO₂ on amorphous InGaZn₄O₇", "series": ["the passivants of one O vacancy (at O86, a vacancy of O) in a stack of amorphous HfO₂ on amorphous InGaZn₄O₇, by the passivant", "2 F at the O vacancy of amorphous InGaZn₄O₇ in a stack of amorphous HfO₂ on amorphous InGaZn₄O₇, by its depth at interface 1, amorphous InGaZn₄O₇ under amorphous HfO₂"], "model": "The clean cell has 263 atoms and is 11.0 × 11.0 Å in the plane. It repeats 14 Å of amorphous InGaZn₄O₇ and 12 Å of amorphous HfO₂, with no vacuum. The periodic stack has 14 Å of amorphous InGaZn₄O₇ and 12 Å of amorphous HfO₂, with two abrupt interfaces and no hydrogen. Both glasses were melted and quenched together, with walls to keep their cations from mixing, on the learned potential NEP89, and then annealed on the learned potential PET-MAD, while a restraint kept the layers from polarising along the normal. This one was chosen from 10 that r²SCAN relaxed, by their energies, gaps, built-in fields and odd coordinations. r²SCAN aged it by keeping whichever of 560 local disturbances lowered it, and relaxed its atoms and its period at a fixed area. It is one model of many possible local structures.", "method": "Plane-wave PAW DFT in our DFT code, with waves that fade out about a cutoff of 510 eV and end at 561, the one k-point (¼, ¼, ¼) and 0.01 eV of Gaussian smearing. The meta-GGA r²SCAN and the screened hybrid HSE06 each relaxed all the atoms, at a fixed lattice. The learned potential PET-MAD, which knows no charge, relaxed 58 starts of the bare defect and 58 with the passivant, and proposed their forms. Rough neutral single points, and then the relaxed states' orbitals, suggested which charges could be stable with the Fermi level between about -0.3 and 2.7 eV on HSE06's scale below. No charge past ±4 was tried, nor past ±2 in a cell that differs from the clean one only by an O atom or an added H. r²SCAN relaxed the likeliest forms, and any that were built by rule, with the charge +2, +1 or 0 when bare and 0 with the passivant. In each charge that the bare defect or the passivated one held, it also relaxed any new form among the lowest two that another learned potential found from those forms and 32 or more distortions. For the bare and the passivated defect that search had two rounds, whose starts and forms are counted together, repeats included. The second had more and other distortions, and handed up to twice as many forms to r²SCAN. HSE06 relaxed the lowest of them, and further starts. Each charge's lowest state was then solved again with a free spin and a search for lower electronic states. A charge counts only if it stays at the defect, and its periodic images are removed by this study's own solution of Komsa and Pasquarello's model for layered dielectrics. The single points are only of the charges that HSE06 holds. So small a cell can't show a shallow level. A layer's band edges are calculated apart, in the same functional on a k-mesh, and lined up by the potential at its inner atoms. They are the bulk material's, and lack a thin layer's confinement, though a monolayer's are those of the lone sheet. A crystal's have r²SCAN's shift from spin–orbit coupling, which nothing else has, and a glass's lie in the tails of its bands. No energy has vibrations or temperature.", "known_errors": "Against 10 measured activation energies of H₂'s reaction with dangling bonds and of the H's loss, with zero-point terms, HSE06 was 0.35 eV off on average (16% of their size). That missed our marks, but beat predicting no change between like cases. The others' mean misses were: HISS 0.36 eV (17%), r²SCAN 0.39 eV (18%). At the Si and Ge of a channel, its barriers counted from H₂ in the gas were on average 0.33 eV too low (21%), and its energies to free an H atom 0.48 eV too high (18%). Some of the measured barriers count from H₂ dissolved in the oxide, which could move that first error by 0.1 eV (6%) either way. Those are all in Si, SiGe, SiC or SiO₂, and no other material's, passivant's or step's energy was checked. r²SCAN's anharmonic X–H stretches were on average 2.6% from 12 measured ones, some of them on free surfaces. That failed our check, as it did no better between like cases than predicting no change. Against 10 measured levels of dangling bonds at Si and SiC under SiO₂, HSE06 was 0.58 eV off on average (28% of the gap). That failed our check, as it did no better between like cases than predicting no change. On Si its +1/0 levels were on average 0.31 eV too low (28%), and its 0/−1 levels 0.13 eV too high (12%). On SiC those of a C adatom over a second-layer C, which may not be the measured centre, were 2.01 eV too high (62%). Against 46 measured levels of main-group defects in bulk crystals, placed in the middle of such stacks' channels, HSE06 gave a value for 43, and was 0.13 eV off on average (7% of the gap). That missed our marks, but beat predicting no change between like cases. Against 24 measured levels of transition metals placed likewise, HSE06 was 0.18 eV off on average (13% of the gap). That passed our check. Against 9 measured levels in insulators, which are less surely assigned, HSE06 gave a value for 7, and was 0.54 eV off on average (8% of the insulator's calculated gap), mostly too low. That missed our marks, but beat predicting no change between like cases. Against 36 measured valence offsets at insulators, HSE06 was 0.73 eV off on average (36% of their size), mostly too low. That missed our marks, but beat predicting no change between like cases. HSE06's isotropic hyperfine couplings were a median of 22% from 9 measured ones. That missed our marks, but beat predicting no change between like cases. A 4×4 k-mesh moved r²SCAN's formation energies of seven defects by up to 0.03 eV (about 1%) in a stack on Si that is 12 Å wide, and a Si vacancy's by 0.18 eV (about 5%) in one of 11 Å. The search for forms had one round unless the method says two, and it can miss a lower one, above all in a glass. After one round, a harder search put some charge over 0.1 eV lower in r²SCAN in 18 of 70 random defects, by 0.55 eV on average (19% of those formation energies) and up to 1.3. After two, a third round did so in 8 of 50 others, by 0.47 eV on average (23% of those formation energies) and up to 1.0. A state with fewer than two unpaired electrons had our DFT code's light search for lower electronic states, and its standard one lowered none of 180 such states. In 139 defects, VASP's r²SCAN levels on the same structures differed by 0.02 eV on average (0.8% of the first layer's HSE06 gap). In 73 cases drawn at random, a wider search from another seed found a passivated form over 0.1 eV lower in r²SCAN for 21, by up to 3.44 eV (74% of its binding energy). In 69 cases, VASP's r²SCAN binding energy on the same structures differed by 0.03 eV on average (0.5%).", "notes": ["The lone interstitial: In HSE06's charge −1 it brings the new bonds In16–F264 and Zn63–F264.", "In HSE06 the valence band of amorphous HfO₂ reaches into the gap of amorphous InGaZn₄O₇, to 0.31 eV, so a level or a Fermi level under that lies in that band.", "Bare: In charge +1 the atoms ended in different forms in HSE06 and r²SCAN, so part of their difference is one of structure.", "Bare: No vacancy was annealed. An ionic glass can close up around an ionised one, so charge +2 may reach lower forms, which would raise its levels. In two bulk cells of amorphous IGZO, anneals gained 0.5 to 0.9 eV, though much of that may have been the glass's own ageing.", "Bare: A level within about 1 eV of an edge of amorphous InGaZn₄O₇ may be that of a carrier which the glass traps by itself, beside the defect.", "Bare: At a level outside the gap of amorphous InGaZn₄O₇, one of the two charges would in time give its carrier to those bands. It stays at the defect here, since this thin cell's gap is wider or its own atoms hold it.", "With the passivant: In r²SCAN charge 0 lies 0.14 eV lower, by its relaxation alone, once the defect has moved to a site nearby, which isn't counted here.", "With the passivant: No other charge was run, as no form had an orbital at the defect that could take one in that range. This cell can't show a shallow level.", "Bare: In HSE06's charge +2 the atoms that have moved or rebonded reach nearly or right across the cell, so that form may need its own periodic images. "], "conventions": "Edges, levels and orbitals count from each functional's own valence edge of amorphous InGaZn₄O₇, where that layer comes nearest to the bare defect, though a lone interstitial inside that layer counts from the edge at its own place. A built-in field makes that edge vary with depth, which moves any energy that changes the charge. A binding energy is what it takes to remove the passivant, and a reaction energy is negative where passivation gives energy off. An energy at an edge or at mid-gap has the Fermi level there in amorphous InGaZn₄O₇, and each defect in its lowest held charge. Atoms keep their numbers in the clean stack, added ones follow those, and z runs across the layers. Each near atom is at its periodic image nearest the defect, so a bond may cross the cell's edge. An IAO charge is an atom's charge in our DFT code's intrinsic atomic orbitals.", "band_edges_eV": {"HSE06": {"amorphous InGaZn₄O₇": {"valence": 0.0, "conduction": 2.47}, "amorphous HfO₂": {"valence": 0.31, "conduction": 5.87}}, "HISS": {"amorphous InGaZn₄O₇": {"valence": 0.0, "conduction": 3.4}, "amorphous HfO₂": {"valence": 0.34, "conduction": 6.7}}, "TASK": {"amorphous InGaZn₄O₇": {"valence": 0.0, "conduction": 2.25}, "amorphous HfO₂": {"valence": 0.12, "conduction": 5.43}}, "r²SCAN": {"amorphous InGaZn₄O₇": {"valence": 0.0, "conduction": 1.32}, "amorphous HfO₂": {"valence": 0.16, "conduction": 4.61}}}, "binding_energy_eV": {"against 2 free F atoms": {"with both in charge 0": {"HSE06": 8.9, "HISS": 9.35, "r²SCAN": 9.56}, "at the valence edge": {"HSE06": 2.99, "HISS": 2.27, "r²SCAN": 5.57}, "at mid-gap": {"HSE06": 5.47, "HISS": 5.67, "r²SCAN": 6.89}, "at the conduction edge": {"HSE06": 7.94, "HISS": 9.06, "r²SCAN": 8.21}}, "against 2 separate atoms of interstitial F, as found at one place 6.1 Å into the amorphous InGaZn₄O₇": {"at the valence edge, where HSE06 gives that the charge −1": {"HSE06": 1.16, "r²SCAN": 1.2}, "at mid-gap, where HSE06 gives that the charge −1": {"HSE06": 1.16, "r²SCAN": 1.2}, "at the conduction edge, where HSE06 gives that the charge −1": {"HSE06": 1.16, "r²SCAN": 1.2}}}, "reaction_energy_at_mid-gap_eV": {"exchanging atoms with F₂ molecules": {"HSE06": -3.91, "HISS": -4.37, "r²SCAN": -5.18}, "from 2 HF, giving off H₂": {"HSE06": 1.9, "HISS": 1.71, "r²SCAN": 0.46}}, "effect on the gap of amorphous InGaZn₄O₇": {"bare, it has the charge +2 across the gap, as a fixed charge or an ionised donor; with the passivant, it is neutral across the gap": ["HSE06", "HISS", "r²SCAN"]}, "lowest_held_charges_as_the_Fermi_level_rises_through_that_gap": {"bare": {"HSE06": ["+2"], "HISS": ["+2"], "TASK": ["+2", "0"], "r²SCAN": ["+2"]}, "passivated": {"HSE06": ["0"], "HISS": ["0"], "r²SCAN": ["0"]}}, "charge_transition_levels_eV": {"bare": {"+2/+1, which are never the lowest together in HSE06": {"HSE06": 4.13, "HISS": 4.73, "TASK": 3.7, "r²SCAN": 3.19}, "+2/0": {"HSE06": 2.95, "HISS": 3.54, "TASK": 2.24, "r²SCAN": 2.0}, "+1/0, which are never the lowest together in HSE06": {"HSE06": 1.77, "HISS": 2.35, "TASK": 0.77, "r²SCAN": 0.81}}, "passivated": "No deep level was found."}, "agreement_of_the_functionals": {"spread_of_the_binding_energy_at_mid-gap": "1.42 eV, or 26% of HSE06's binding energy", "all_give_the_reaction_with_the_elements_one_sign": true, "all_give_one_effect_on_the_gap": true}, "bare_at_mid-gap_in_HSE06": [{"charge": "+2", "net_spin_moment_mu_B": 0, "atoms": [{"atom": "Ga8", "bonds_angstrom": {"O106": 1.808, "O89": 1.821, "O107": 1.868, "O221": 1.908}, "bond_angles_degrees": [100.1, 102.1, 109.4, 112.5, 115.4, 116.8], "iao_charge": 0.97, "iao_charge_in_the_clean_stack": 0.99}, {"atom": "Ga11", "bonds_angstrom": {"O76": 1.842, "O98": 1.874, "O143": 1.883, "O100": 2.075, "O89": 2.092}, "iao_charge": 1.0, "iao_charge_in_the_clean_stack": 0.97}, {"atom": "Zn49", "bonds_angstrom": {"O74": 1.906, "O123": 1.963, "O100": 2.018, "O102": 2.024}, "bond_angles_degrees": [93.4, 98.3, 100.9, 116.8, 119.4, 122.9], "iao_charge": 1.51, "iao_charge_in_the_clean_stack": 1.51}, {"atom": "Zn41", "bonds_angstrom": {"O223": 1.944, "O244": 1.958, "O257": 2.01, "O222": 2.107}, "bond_angles_degrees": [86.1, 90.1, 101.5, 112.9, 113.0, 150.9], "iao_charge": 1.5, "iao_charge_in_the_clean_stack": 1.51}, {"atom": "O73", "bonds_angstrom": {"Ga5": 1.864, "Zn55": 1.955, "Zn66": 2.192, "In13": 2.303}, "bond_angles_degrees": [89.9, 94.2, 100.4, 106.7, 122.7, 128.9], "iao_charge": -1.05, "iao_charge_in_the_clean_stack": -1.03}, {"atom": "Zn47", "bonds_angstrom": {"O124": 1.975, "O67": 2.039, "O102": 2.049, "O79": 2.087}, "bond_angles_degrees": [93.3, 94.0, 95.6, 108.0, 118.5, 148.1], "iao_charge": 1.5, "iao_charge_in_the_clean_stack": 1.5}, {"atom": "O100", "bonds_angstrom": {"Ga4": 1.92, "Zn49": 2.018, "Ga11": 2.075, "In21": 2.276}, "bond_angles_degrees": [86.8, 90.1, 92.7, 110.7, 122.5, 143.2], "iao_charge": -0.92, "iao_charge_in_the_clean_stack": -0.97}, {"atom": "Zn55", "bonds_angstrom": {"O105": 1.844, "O73": 1.955, "O130": 1.955}, "bond_angles_degrees": [113.6, 115.5, 120.0], "iao_charge": 1.48, "iao_charge_in_the_clean_stack": 1.5}], "distances_across_the_defect_angstrom": {"Ga8–Ga11": 3.29, "Ga11–Zn49": 3.37, "Ga8–Zn49": 4.17}, "new_bonds_angstrom": {"Ga3–O67": 2.05, "Ga8–O107": 1.87, "Ga11–O89": 2.09, "Ga11–O100": 2.08, "Zn47–O79": 2.09, "Zn49–O100": 2.02, "Zn59–O122": 2.2, "Zn66–O73": 2.19}, "broken_bonds_angstrom": {"Zn41–O73": 2.82, "Zn47–O100": 3.17, "Zn55–O107": 3.42, "Zn66–O89": 3.48}, "largest_move_of_a_host_atom_angstrom": {"within 5 Å": 1.37, "beyond": 0.77}, "included_correction_for_periodic_images_eV": 0.09}], "passivated_in_HSE06": [{"charge": "0", "net_spin_moment_mu_B": 0, "atoms": [{"atom": "F264", "bonds_angstrom": {"Ga11": 1.887, "Ga8": 2.106}, "bond_angles_degrees": [116.2], "iao_charge": -0.53}, {"atom": "F265", "bonds_angstrom": {"Ga8": 2.036, "In12": 2.307}, "bond_angles_degrees": [116.1], "iao_charge": -0.6}, {"atom": "Ga8", "bonds_angstrom": {"O89": 1.802, "O106": 1.823, "O221": 1.877, "F265": 2.036, "F264": 2.106}, "iao_charge": 1.03, "iao_charge_in_the_clean_stack": 0.99}, {"atom": "Ga11", "bonds_angstrom": {"O76": 1.779, "O98": 1.791, "O143": 1.804, "F264": 1.887}, "bond_angles_degrees": [100.2, 106.1, 106.5, 108.3, 113.7, 121.1], "iao_charge": 1.01, "iao_charge_in_the_clean_stack": 0.97}, {"atom": "Zn49", "bonds_angstrom": {"O74": 1.942, "O123": 1.983, "O102": 2.008, "O100": 2.158}, "bond_angles_degrees": [83.1, 91.2, 92.6, 112.8, 115.1, 147.9], "iao_charge": 1.52, "iao_charge_in_the_clean_stack": 1.51}, {"atom": "Zn40", "bonds_angstrom": {"O246": 1.909, "O67": 1.937, "O138": 2.037}, "bond_angles_degrees": [109.1, 122.7, 128.2], "iao_charge": 1.48, "iao_charge_in_the_clean_stack": 1.48}, {"atom": "O124", "bonds_angstrom": {"Zn59": 1.917, "Zn47": 2.014, "In20": 2.072}, "bond_angles_degrees": [108.8, 117.9, 132.9], "iao_charge": -1.17, "iao_charge_in_the_clean_stack": -1.19}], "distances_across_the_defect_angstrom": {"Ga8–Ga11": 3.39, "Ga11–Zn49": 3.46, "Ga8–Zn49": 4.09}, "new_bonds_angstrom": {"Ga8–F264": 2.11, "Ga8–F265": 2.04, "Ga11–F264": 1.89, "In12–F265": 2.31, "Zn49–O100": 2.16}, "broken_bonds_angstrom": {"Zn40–O124": 2.87}, "largest_move_of_a_host_atom_angstrom": {"within 5 Å": 0.56, "beyond": 0.35}, "included_correction_for_periodic_images_eV": 0.0, "near_atoms_angstrom": {"Ga8": [0.47, 0.37, -0.65], "F264": [-0.89, -0.69, 0.56], "O89": [-0.65, 1.73, -0.26], "O106": [1.84, -0.33, 0.32], "O221": [0.23, -0.93, -1.98], "Ga11": [-0.82, -0.33, 2.41], "Ga4": [1.53, -1.91, 1.32], "F265": [1.93, 1.71, -1.09], "O143": [0.95, -0.54, 2.71], "O76": [-1.39, 1.33, 2.68], "O100": [0.03, -3.02, 1.47], "Zn49": [-1.79, -2.9, 0.31], "O74": [-2.98, -1.82, -0.78], "O138": [1.52, 2.79, 1.69], "Zn56": [3.64, -0.01, -0.42], "Zn66": [-0.14, 3.4, -1.38], "O107": [0.35, 2.28, -2.94], "O98": [-2.02, -1.41, 3.18], "Zn40": [2.48, 3.56, 0.08], "In12": [2.52, 1.87, -3.32], "O203": [4.05, 0.65, -2.2], "O102": [-1.03, -4.52, -0.6], "Zn47": [0.9, -4.72, 0.37], "O67": [1.27, 4.71, -0.9], "O123": [-2.76, -4.0, 1.65], "O246": [4.31, 3.17, -0.32], "In20": [2.15, 4.21, 3.23], "Zn59": [3.5, -3.96, 2.37], "O124": [2.14, -5.22, 1.87]}}], "higher_forms_with_the_passivant": {"charge 0": {"HSE06": [{"eV_higher": 0.05, "net_spin_moment_mu_B": 0, "new_bonds_angstrom": {"Ga3–O67": 2.07, "Ga8–O107": 1.96, "Ga8–F264": 2.16, "Ga11–F264": 1.93, "Ga11–F265": 2.01, "Zn36–O76": 2.23, "Zn49–O100": 2.16, "Zn62–F265": 2.04}, "broken_bonds_angstrom": {"Zn36–O190": 2.78, "Zn36–O243": 2.48, "Zn55–O107": 3.21}}], "r²SCAN": [{"eV_higher": 0.09, "net_spin_moment_mu_B": 0, "new_bonds_angstrom": {"Ga8–O107": 1.96, "Ga8–F264": 2.16, "Ga11–F264": 1.94, "Ga11–F265": 2.02, "Zn49–O100": 2.16, "Zn62–F265": 2.04}, "broken_bonds_angstrom": {"Zn55–O107": 3.18}}, {"eV_higher": 0.2, "net_spin_moment_mu_B": 0, "new_bonds_angstrom": {"Ga1–O106": 2.13, "Ga8–O107": 1.98, "Ga8–F265": 2.0, "Ga11–F264": 1.86, "Zn40–F265": 2.14, "Zn49–O100": 2.26, "Zn49–F264": 2.12}, "broken_bonds_angstrom": {"In14–O143": 2.62, "Zn40–O124": 2.51, "Zn48–O106": 3.08, "Zn55–O107": 2.73}}, {"eV_higher": 0.78, "net_spin_moment_mu_B": 0, "new_bonds_angstrom": {"Ga1–F265": 2.2, "Ga8–F264": 2.0, "Ga11–F264": 1.92, "Zn49–O100": 2.27, "Zn49–F265": 2.11, "Zn51–O93": 2.3, "Zn65–F265": 2.16}, "broken_bonds_angstrom": {"Zn65–O221": 3.16}}, {"eV_higher": 0.95, "net_spin_moment_mu_B": 0, "new_bonds_angstrom": {"Ga1–O106": 2.11, "Ga8–F264": 2.07, "Ga8–F265": 1.95, "Ga11–F264": 1.95, "Zn63–F265": 1.96}, "broken_bonds_angstrom": {"Zn48–O106": 3.11, "Zn63–O89": 3.59}}]}}, "run_times": ["r²SCAN relaxation in our DFT code, 47 runs (262 to 264 atoms): 108 to 1,723 s each on 16 vCPUs (AMD EPYC, Intel Xeon).", "search of the defect's forms with the learned potential PET-MAD, 6 runs (262 to 264 atoms): 176 to 546 s each on 16 vCPUs (AMD EPYC, Intel Xeon).", "r²SCAN single point with a search for lower states in our DFT code, 6 runs (262 to 264 atoms): 173 to 387 s each on 32 vCPUs (AMD EPYC, Intel Xeon).", "r²SCAN rough single points on the proposed forms in our DFT code, 18 runs (262 to 264 atoms): 142 to 532 s each on 16 vCPUs (AMD EPYC, Intel Xeon).", "relaxations with a learned potential, and not DFT, 10 runs (262 to 264 atoms): 6 to 20 s each on one shared H100.", "HSE06 relaxation in our DFT code, 3 runs (263 to 264 atoms): 22 to 42 s each on one H200.", "HSE06 single point with a search for lower states in our DFT code (263 atoms): 1,211 s on 32 vCPUs (AMD EPYC).", "HSE06 relaxation in our DFT code, 3 runs (262 atoms): 23 to 63 s each on one H100.", "HSE06 single point with a search for lower states in our DFT code, 5 runs (262 to 264 atoms): 59 to 68 s each on one H200.", "HISS single point with a search for lower states in our DFT code, 4 runs (262 to 264 atoms): 73 to 108 s each on one H200.", "HISS single point with a search for lower states in our DFT code (263 atoms): 1,617 s on 32 vCPUs (AMD EPYC).", "TASK single point with a search for lower states in our DFT code, 4 runs (262 to 263 atoms): 174 to 897 s each on 32 vCPUs (AMD EPYC, Intel Xeon).", "HSE06 relaxation in our DFT code, 2 runs (264 atoms): 400 to 402 s each on 32 vCPUs (AMD EPYC)."]}